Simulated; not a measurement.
{"formula": "Cr2AmF12", "space_group": "P-1", "property": "magnetic ground state among collinear orders", "method": {"name": "r²SCAN+U+rVV10 (U = 1 eV on Cr)", "program": "dft", "known_error": "On oxides and halides with a U in our tests, it told rightly whether a magnet has a net moment or is an antiferromagnet in 158 of 184, missed measured ordered moments by 0.3 μB on average, and gave an order to 10 of 11 that really have none."}, "notes": ["The moments are spins alone, and a site's is that within a sphere whose radius is about 0.4 of its atom's shortest bond.", "A label such as F1 counts that element's sites, in the structure's order.", "The values with spin–orbit coupling rest on a further run, with no atom moved and the spins started along c. All the others leave it out.", "Nearly all the compounds of Am from which the hull is built are copies of like elements' compounds, so a missing competing phase is likelier than usual.", "A partly filled 5f shell has several states in r²SCAN, and a calculation can end in one that is up to 0.1 eV per atom above the lowest, with another gap and another ranking of the magnetic orders. In our tests against measurement, r²SCAN bound trivalent americium too weakly, by about 0.8 eV for each Am atom, and tetravalent by 0.4. So it can make americium divalent where it really isn't.", "The moments on americium are the spins alone, without the orbital moment. In trivalent americium, the usual kind, the orbital moment cancels the spin, so americium may really have no moment.", "r²SCAN puts the filled 5f levels of americium too high and the empty ones too low, so the real gap may be much wider than r²SCAN's, as it was by 1.5 to 2 eV in our tests of three dioxides."], "caution": "Some of these results are doubtful; see the notes after them.", "structure": {"cell": {"a": 4.975, "b": 5.771, "c": 8.242, "alpha": 98.73, "beta": 86.5, "gamma": 123.84}, "sites": [["Cr", "2i", 0.2049, 0.4718, 0.726], ["Am", "1a", 0, 0, 0], ["F", "2i", 0.0651, 0.7302, 0.4356], ["F", "2i", -0.1334, 0.2341, 0.8791], ["F", "2i", 0.0638, 0.7029, 0.7983], ["F", "2i", 0.3076, 0.2273, 0.7607], ["F", "2i", 0.4945, 0.3104, 0.0782], ["F", "2i", 0.5216, 0.6971, 0.6124]], "relaxed_in": "r²SCAN+U+rVV10 (U = 1 eV on Cr)", "starting_structure": "a guess, made by putting other elements into another crystal's structure, with its cell estimated from like compounds, by learned potentials and a fit to DFT's volumes"}, "values": {"magnetic_order": "ferromagnetic", "kind_of_order_is_decided_in_this_method": false, "net_moment_μB_per_formula_unit": 9.0, "magnetisation_T": 0.54, "site_moments_μB": {"Cr": 1.51, "Am": 4.63, "F1": 0.03}, "with_spin_orbit": {"sizes_of_spin_moments_μB": {"Cr": 1.52, "Am": 4.42}, "net_spin_moment_μB_per_formula_unit": 8.83}, "without_it_on_the_same_k_points": {"sizes_of_spin_moments_μB": {"Cr": 1.51, "Am": 4.63}, "net_spin_moment_μB_per_formula_unit": 9.0}, "list_of_orders": [{"order": "parallel spins", "energy_meV_per_magnetic_atom": 0}, {"order": "spins opposed in none of the Am–Cr pairs at 3.47 Å, none at 3.95 Å, none at 4.06 Å and all of the Cr–Cr pairs at 4.49 Å", "energy_meV_per_magnetic_atom": 0.3}, {"order": "spins opposed in all of the Am–Cr pairs at 3.47 Å, none at 3.95 Å, none at 4.06 Å and none of the Cr–Cr pairs at 4.49 Å", "energy_meV_per_magnetic_atom": 2.1}, {"order": "spins opposed in none of the Am–Cr pairs at 3.47 Å, all at 3.95 Å, all at 4.06 Å and none of the Cr–Cr pairs at 4.49 Å", "energy_meV_per_magnetic_atom": 21}, {"order": "Am opposed to Cr (spins opposed in all of the Am–Cr pairs at 3.47 Å, all at 3.95 Å, all at 4.06 Å and none of the Cr–Cr pairs at 4.49 Å)", "energy_meV_per_magnetic_atom": 25}]}, "ground_state": {"method": "r²SCAN+U+rVV10", "program": "dft", "energy_above_hull_meV_per_atom": 45}, "notes_on_the_results": {"notes": ["By their coarse meshes of k-points, the list's energies can be several meV off.", "The crystal's relaxation moved far from the starting structure.", "The magnetic order is undecided, since the lowest states are too close to rank with confidence. One of them has opposed spins and no net moment, and the values are for another. The pairs that F bridges at over 140° are Am–F–Cr at 3.95 Å (144°) and 4.06 Å (153°).", "This is the lowest state found from 30 collinear starts. The list's distances and energies, per Cr or Am atom, are from rougher runs with fewer k-points, on the structure relaxed from parallel spins. With the full k-points, and relaxed only where that promised a gain, the best other state lies 0.3 meV per Cr or Am atom higher. The gap depends on the order: in r²SCAN+U+rVV10 and on the same k-points, another state, with opposed spins and no net moment, has a gap that is 0.08 eV wider. In the rougher runs, an opposed order at +2.3 meV per Cr or Am atom has a gap in r²SCAN+U+rVV10 that is 0.14 eV wider than parallel spins'. The list leaves out further states, from +2.3 up.", "The electrons with a U may settle in several states, and this is the lowest that a search found in this cell."]}}